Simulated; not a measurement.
{"formula": "Ta6C3N", "space_group": "R3", "property": "orbital make-up of the electronic states", "method": {"name": "r²SCAN, with Löwdin's projections of the states", "program": "our DFT code", "known_error": "In our tests on 61 crystals, our DFT code and VASP agreed within 0.05 eV on a centre and 1 point on a share nine times in ten, but another choice of orbitals often changes a share by 10 to 60% of itself, and typically moves a centre by 0.1 eV, or by 0.3 for an early metal's d and 0.7 for a metal's p."}, "notes": ["Our DFT code projects the states on free atoms' orbitals, made orthogonal by Löwdin's method, and our own script averages over energy, so counts and shares are approximate.", "A shell's centre is the mean energy of the middle 80% of its filled states, over all its element's atoms, and its marks are the means around their 10% and 90% points. Its count includes its share of the bonds, so a formally empty shell has one too.", "What a shell has below the lowest energy that is counted, as in the 2s bands of N, O and F, is left out, so its count can be short.", "Energies are from the Fermi level, and states are counted down to −12 eV. A shell may have gaps between its marks, so its centre is a mean and needn't be a level. Weight in a distant band can pull a mark far out, and the centre too.", "Densities of states are of both spins, and are converged to about 5%, except beside narrow peaks and in dips. Those at the Fermi level are averaged over about 0.1 eV, so beside a steep edge they take in its tail.", "The rest of the states lies in shells that aren't named, such as most elements' outer s, or in no orbital, as between the atoms. Most metals' empty p shells aren't projected on, so their neighbours' counts and shares take in part of that weight.", "These states are calculated without spin–orbit coupling, which would split Ta 5d."], "values": {"filled_shells": {"Ta 5d": {"electrons_per_atom": 3.6, "centre_eV": -3.29, "lower_mark_eV": -6.7, "upper_mark_eV": -0.8}, "C 2p": {"electrons_per_atom": 3.3, "centre_eV": -4.81, "lower_mark_eV": -6.9, "upper_mark_eV": -2.4}, "N 2p": {"electrons_per_atom": 4.1, "centre_eV": -6.37, "lower_mark_eV": -7.6, "upper_mark_eV": -3.5}}, "states_at_the_fermi_level_per_eV_per_atom": 0.45, "mean_states_per_eV_per_atom_in_ranges_from_the_fermi_level": {"−1.5 to 0 eV": 0.39, "−0.3 to 0 eV": 0.5, "0 to 0.3 eV": 0.32, "0 to 1.5 eV": 0.38}, "shares_at_the_fermi_level_percent": {"Ta 5d": 81, "C 2p": 10, "N 2p": 3, "the rest": 6}, "states_at_the_fermi_level_per_eV_per_atom_of_its_element": {"Ta 5d": 0.61, "C 2p": 0.16, "N 2p": 0.14}}, "structure": {"cell": {"a": 5.401, "c": 15.026}, "sites": [["Ta", "9b", 0, 0.3268, 0], ["Ta", "9b", 0.0081, 0.6688, 0.1668], ["C", "3a", 0, 0, 0.0898], ["C", "3a", 0, 0, 0.4104], ["C", "3a", 0, 0, 0.9098], ["N", "3a", 0, 0, 0.5913]], "relaxed_in": "r²SCAN", "starting_structure": "a calculated one from the Alexandria database"}, "ground_state": {"method": "r²SCAN", "program": "our DFT code", "energy_above_hull_meV_per_atom": 74, "magnetic_order": "none"}, "notes_on_the_results": {"notes": ["Within 1.5 eV of the Fermi level the density of states, per eV and atom and averaged over about 0.1 eV, is highest (0.70) at −1.45 eV. It stays above half of that from −1.83 to −1.12 eV, which reaches beyond those 1.5 eV. Within 1.5 eV of the Fermi level it is lowest (0.17) at +0.50 eV."]}, "run_times": {"this_property": ["Our DFT code, r²SCAN single point with density of states (10 atoms, 8×8×8 k-mesh, 15×15×15 k-mesh for the density of states): 37 s on 16 vCPUs (AMD EPYC)."]}}